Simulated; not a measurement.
{"material": "amorphous Hf₀.₆Ti₀.₄O₂ on monolayer MoSe₂", "family": "amorphous insulators on monolayer channels", "design": {"channel": "MoSe2", "host": "Hf", "guest": "Ti", "share": 0.4, "nitrogen": 0}, "what": "one periodic stack of amorphous Hf₀.₆Ti₀.₄O₂ and monolayer MoSe₂, with two interfaces", "formula": "Hf24Mo12Ti16H8O84Se24", "method": "A stack is periodic, with one perfect trigonal prismatic sheet of 12 formula units between the two faces of a film of the insulator. The film was melted and quenched alone by the learned potential PET-MAD, with every mass set to 25 u, and four hydrogens on each face, which extra anions balance (two H₂O in an oxide). Restraints kept it within 21 Å, the anions apart, and each hydrogen on an anion near its face. That potential, with D3's dispersion, laid the sheet on the film and set the stack's height. Then r²SCAN+rVV10 relaxed its atoms for up to about eight steps at Γ, and r²SCAN at one other k-point lined up the sheet and the film's middle by the potentials at their atoms. The insulator's edges are medians over 6 cells of the glass alone, which PET-MAD quenched and r²SCAN relaxed. They are from PBE0 with 1/ε∞ of exact exchange, in one snapshot of PET-MAD's zero-point and 300 K vibrations. The sheet is cut from the 2H crystal, as r²SCAN+rVV10 relaxes that. Its edges are the free sheet's in HSE06, each moved as spin–orbit coupling moves r²SCAN's. The code is our DFT code, but for the crystal, the spin–orbit shifts and the glass's ε∞, which are VASP's.", "check_against_measurements": {"summary": "This method failed its check, against 20 barriers for holes by photoemission on MoS₂ and WS₂ of one or more layers. A change of insulator was 1.31 eV off (root mean square), where 0.5 was allowed and predicting no change gives 1.28. The values were 1.0 eV off, and the worst, one each of TiO₂ and ZnO, 2.5 eV. Three changes of channel on silica were 0.95 eV off, against 0.57. Six conduction edges by internal photoemission were from 0.4 eV too low to 1.4 eV too high. These figures are from before hydrogen was tethered to the anions in the melt. The channel's gap, which the barrier for electrons subtracts, is unchecked, as are the density, the permittivity and the bonds.", "properties": {}}, "caveats": ["The barriers rest on the dipoles of the film's faces, which the potential and the assumed amount of hydrogen set, and the standard errors leave that out. The potential feels no long-range field, and nothing keeps a film unpolarised. So a stack's barriers are for the film's middle, between faces whose own can differ by 2 eV. An insulator that is grown on a sheet may meet it quite differently, and its screening of the sheet's gap isn't included.", "A stack has a gap if r²SCAN gives it over 0.3 eV at its one k-point. The others are averaged in, and the mean is unsound if they are the majority.", "By our own rule, a cell is partly crystallised if its cations' strongest Bragg peak is over half a perfect crystal's. Glassy ones have 0.15 to 0.4 of it, and some lie between.", "The hybrid's gaps of these glasses can miss those of real films by about 2 eV either way. Silica's is 9.9 eV against a measured 8.9 (Afanas'ev and Stesmans, 2000).", "The quick quench leaves defects in some films, such as molecules of water, or silicon with under four anions."], "this_stack": {"electron_barrier_ev": 0.675, "hole_barrier_ev": 2.859, "r2scan_gap_at_one_k_point_ev": 1.437}, "mean_of_all_stacks": {"electron_barrier_ev": 0.868, "hole_barrier_ev": 2.665, "percent_with_a_gap": 100.0}, "partly_crystallised": false, "strongest_bragg_peak_of_the_cations": 0.24, "closest_pair_across_without_hydrogen": {"atoms": "Se–O", "angstrom": 3.02}, "hydrogens_on_no_anion": 0, "oxygens_with_two_or_more_hydrogens": 0, "quench_ps": 13.8, "structure_from_learned_potential": {"lattice_angstrom": [[11.46, 0.0, 0.0], [-5.73, 9.924, 0.0], [0.0, 0.0, 24.245]], "sites_fractional": [["Mo", 0.1815, 0.6608, 0.0539], ["Se", 0.8498, 0.3291, 0.9852], ["Se", 0.8475, 0.3272, 0.1217], ["Mo", 0.3493, 0.9931, 0.0536], ["Se", 0.015, 0.6611, 0.9856], ["Se", 0.0136, 0.6591, 0.122], ["Mo", 0.181, 0.1608, 0.0537], ["Se", 0.8487, 0.8273, 0.9858], ["Se", 0.8473, 0.8265, 0.1228], ["Mo", 0.3472, 0.4937, 0.0535], ["Se", 0.0143, 0.16, 0.9854], ["Se", 0.0151, 0.1616, 0.1223], ["Mo", 0.5132, 0.8257, 0.0541], ["Se", 0.1808, 0.4942, 0.9852], ["Se", 0.1812, 0.494, 0.122], ["Mo", 0.5149, 0.3275, 0.0526], ["Se", 0.1815, 0.9924, 0.9867], ["Se", 0.1828, 0.9951, 0.1219], ["Mo", 0.6812, 0.6608, 0.0539], ["Se", 0.3468, 0.3268, 0.9848], ["Se", 0.3487, 0.3273, 0.1215], ["Mo", 0.8491, 0.9937, 0.0544], ["Se", 0.5141, 0.66, 0.9854], ["Se", 0.5136, 0.6595, 0.1221], ["Mo", 0.6832, 0.1612, 0.0527], ["Se", 0.3479, 0.8263, 0.9852], ["Se", 0.348, 0.8274, 0.1226], ["Mo", 0.848, 0.494, 0.0535], ["Se", 0.5152, 0.1598, 0.9844], ["Se", 0.5179, 0.1622, 0.1197], ["Mo", 0.0141, 0.8264, 0.0544], ["Se", 0.682, 0.4952, 0.985], ["Se", 0.6803, 0.4929, 0.1216], ["Mo", 0.0148, 0.3275, 0.0536], ["Se", 0.6814, 0.9906, 0.9866], ["Se", 0.6811, 0.9945, 0.1218], ["Hf", 0.4263, 0.9927, 0.3977], ["O", 0.4718, 0.0339, 0.6776], ["O", 0.8414, 0.168, 0.6145], ["Ti", 0.0104, 0.957, 0.7256], ["O", 0.5139, 0.8933, 0.8137], ["Hf", 0.1295, 0.7846, 0.4919], ["O", 0.9958, 0.3985, 0.3791], ["O", 0.0239, 0.354, 0.7304], ["O", 0.9993, 0.321, 0.8413], ["O", 0.416, 0.4821, 0.5015], ["Ti", 0.3043, 0.9889, 0.6876], ["O", 0.0644, 0.9212, 0.3516], ["O", 0.241, 0.8078, 0.8527], ["Hf", 0.5833, 0.5295, 0.3426], ["Ti", 0.1537, 0.1159, 0.3656], ["Ti", 0.8863, 0.8595, 0.504], ["O", 0.0162, 0.8449, 0.7849], ["O", 0.9397, 0.2061, 0.4674], ["O", 0.7803, 0.6597, 0.6393], ["O", 0.4469, 0.5674, 0.3082], ["O", 0.2473, 0.5541, 0.4192], ["O", 0.6047, 0.4231, 0.5064], ["O", 0.2066, 0.0502, 0.7435], ["O", 0.0523, 0.1307, 0.7049], ["O", 0.4463, 0.8746, 0.5936], ["O", 0.4879, 0.4241, 0.4118], ["O", 0.1393, 0.5769, 0.7709], ["O", 0.4373, 0.1401, 0.2314], ["Hf", 0.0965, 0.3159, 0.4258], ["O", 0.6682, 0.9327, 0.6766], ["O", 0.7327, 0.6059, 0.4156], ["O", 0.5499, 0.6778, 0.4029], ["Ti", 0.3178, 0.5872, 0.4992], ["O", 0.7277, 0.2968, 0.7867], ["Hf", 0.016, 0.2533, 0.658], ["O", 0.0549, 0.1909, 0.3577], ["Ti", 0.1408, 0.4127, 0.7973], ["O", 0.45, 0.4334, 0.6095], ["Ti", 0.8174, 0.2195, 0.8162], ["O", 0.6318, 0.7198, 0.8066], ["O", 0.0061, 0.5821, 0.4607], ["Hf", 0.4069, 0.5848, 0.662], ["O", 0.1743, 0.4066, 0.5046], ["O", 0.8199, 0.3359, 0.2807], ["O", 0.4564, 0.7103, 0.7329], ["O", 0.4954, 0.8584, 0.3595], ["O", 0.2286, 0.3751, 0.6551], ["O", 0.2791, 0.8724, 0.7481], ["Hf", 0.3825, 0.6608, 0.3552], ["Ti", 0.8275, 0.3548, 0.5949], ["O", 0.6675, 0.0173, 0.5495], ["Hf", 0.1638, 0.0377, 0.5676], ["O", 0.4424, 0.4755, 0.7174], ["O", 0.0741, 0.2007, 0.5841], ["O", 0.2276, 0.2327, 0.4296], ["Ti", 0.0783, 0.578, 0.3906], ["O", 0.1204, 0.8074, 0.2422], ["O", 0.8172, 0.3191, 0.5227], ["O", 0.3142, 0.5643, 0.8278], ["O", 0.5593, 0.3719, 0.3024], ["Hf", 0.9764, 0.7054, 0.6224], ["O", 0.9886, 0.6562, 0.3571], ["Hf", 0.7941, 0.4568, 0.4806], ["O", 0.1382, 0.0352, 0.8672], ["O", 0.6692, 0.2473, 0.6246], ["Hf", 0.2244, 0.959, 0.8194], ["Hf", 0.6501, 0.8733, 0.7619], ["O", 0.3046, 0.7479, 0.5106], ["O", 0.7158, 0.6789, 0.5204], ["O", 0.5683, 0.1537, 0.3477], ["O", 0.2547, 0.9626, 0.5249], ["O", 0.5448, 0.965, 0.4535], ["O", 0.5832, 0.6889, 0.622], ["O", 0.8023, 0.8519, 0.3688], ["Ti", 0.2647, 0.7338, 0.5985], ["Ti", 0.8837, 0.7575, 0.3774], ["O", 0.7079, 0.1533, 0.877], ["O", 0.2462, 0.6384, 0.6654], ["O", 0.9952, 0.8844, 0.6582], ["O", 0.7686, 0.0888, 0.3699], ["O", 0.7475, 0.3613, 0.4135], ["O", 0.2604, 0.1164, 0.6415], ["O", 0.4504, 0.2453, 0.7265], ["Ti", 0.4, 0.2815, 0.4629], ["O", 0.9971, 0.42, 0.6326], ["O", 0.2338, 0.327, 0.7784], ["O", 0.9755, 0.6087, 0.6911], ["O", 0.7772, 0.6504, 0.3082], ["O", 0.8425, 0.9255, 0.5783], ["Hf", 0.7687, 0.8315, 0.647], ["Hf", 0.6387, 0.5408, 0.5825], ["O", 0.4134, 0.1055, 0.8314], ["Ti", 0.5116, 0.8746, 0.519], ["Hf", 0.3134, 0.7445, 0.7952], ["O", 0.5132, 0.7248, 0.4991], ["O", 0.8202, 0.5164, 0.5769], ["O", 0.205, 0.8468, 0.6368], ["Hf", 0.2874, 0.256, 0.7093], ["O", 0.3351, 0.9845, 0.3245], ["O", 0.7802, 0.0674, 0.7822], ["O", 0.2314, 0.8307, 0.4162], ["Hf", 0.6808, 0.9127, 0.4022], ["Hf", 0.7742, 0.2587, 0.3546], ["O", 0.0964, 0.665, 0.5668], ["O", 0.4106, 0.1444, 0.4359], ["O", 0.0052, 0.8245, 0.5528], ["Hf", 0.8804, 0.1001, 0.5358], ["Ti", 0.5819, 0.5895, 0.463], ["O", 0.7793, 0.9297, 0.4748], ["Hf", 0.5427, 0.2723, 0.7961], ["Hf", 0.1579, 0.8195, 0.3203], ["Hf", 0.2689, 0.3628, 0.5685], ["O", 0.0256, 0.0346, 0.5082], ["Ti", 0.0739, 0.532, 0.6986], ["Hf", 0.4692, 0.5454, 0.7954], ["O", 0.8228, 0.8732, 0.7299], ["O", 0.315, 0.5772, 0.579], ["O", 0.9676, 0.8016, 0.4507], ["Hf", 0.62, 0.0473, 0.629], ["Ti", 0.4497, 0.1902, 0.3025], ["O", 0.3024, 0.2216, 0.5325], ["O", 0.5258, 0.4221, 0.8264], ["O", 0.2136, 0.668, 0.3308], ["O", 0.2917, 0.1912, 0.3197], ["H", 0.0858, 0.8387, 0.2135], ["H", 0.383, 0.0445, 0.225], ["H", 0.8107, 0.5946, 0.2933], ["H", 0.8984, 0.3714, 0.2579], ["H", 0.1852, 0.1253, 0.8814], ["H", 0.5365, 0.9726, 0.8356], ["H", 0.9323, 0.7784, 0.801], ["H", 0.7209, 0.1002, 0.9047]]}, "structure_after_r2scan": {"lattice_angstrom": [[11.46, 0.0, 0.0], [-5.73, 9.924, 0.0], [0.0, 0.0, 24.245]], "sites_fractional": [["Mo", 0.2414, 0.6499, 0.0539], ["Se", 0.9081, 0.3169, 0.9857], ["Se", 0.9074, 0.3167, 0.1231], ["Mo", 0.4089, 0.9831, 0.0547], ["Se", 0.0743, 0.6494, 0.9852], ["Se", 0.0748, 0.6489, 0.1225], ["Mo", 0.242, 0.1505, 0.0544], ["Se", 0.9085, 0.8163, 0.9856], ["Se", 0.9083, 0.8162, 0.1229], ["Mo", 0.4077, 0.4828, 0.0541], ["Se", 0.0749, 0.1512, 0.9865], ["Se", 0.0752, 0.1503, 0.1231], ["Mo", 0.5738, 0.8154, 0.0543], ["Se", 0.2408, 0.4828, 0.9854], ["Se", 0.2418, 0.4839, 0.1228], ["Mo", 0.5741, 0.3167, 0.0548], ["Se", 0.2427, 0.9832, 0.986], ["Se", 0.2415, 0.9832, 0.1224], ["Mo", 0.7414, 0.65, 0.0543], ["Se", 0.4079, 0.3162, 0.9855], ["Se", 0.4078, 0.3173, 0.1231], ["Mo", 0.9091, 0.983, 0.0545], ["Se", 0.5744, 0.6493, 0.9855], ["Se", 0.5741, 0.6491, 0.1228], ["Mo", 0.7415, 0.1503, 0.0542], ["Se", 0.4084, 0.817, 0.9854], ["Se", 0.4078, 0.8157, 0.123], ["Mo", 0.9077, 0.4831, 0.0542], ["Se", 0.5735, 0.1506, 0.9864], ["Se", 0.5765, 0.1505, 0.1228], ["Mo", 0.0747, 0.8158, 0.0541], ["Se", 0.7407, 0.483, 0.9858], ["Se", 0.7413, 0.4834, 0.1231], ["Mo", 0.0746, 0.3173, 0.0547], ["Se", 0.7417, 0.9819, 0.9866], ["Se", 0.7413, 0.9829, 0.1227], ["Hf", 0.414, 0.0005, 0.3967], ["O", 0.4568, 0.0344, 0.6783], ["O", 0.8248, 0.1705, 0.6148], ["Ti", 0.9934, 0.9594, 0.7252], ["O", 0.498, 0.8932, 0.8134], ["Hf", 0.1152, 0.7905, 0.491], ["O", 0.9809, 0.4028, 0.3795], ["O", 0.0132, 0.3609, 0.7293], ["O", 0.9792, 0.3178, 0.8401], ["O", 0.4012, 0.4859, 0.5015], ["Ti", 0.2907, 0.994, 0.6896], ["O", 0.0501, 0.9274, 0.3529], ["O", 0.223, 0.8095, 0.8539], ["Hf", 0.5694, 0.5366, 0.3427], ["Ti", 0.1428, 0.1235, 0.3653], ["Ti", 0.8701, 0.8629, 0.5037], ["O", 0.9986, 0.8453, 0.7837], ["O", 0.9277, 0.2092, 0.467], ["O", 0.7647, 0.6623, 0.6382], ["O", 0.4322, 0.5737, 0.3088], ["O", 0.2343, 0.5593, 0.419], ["O", 0.5888, 0.4247, 0.5062], ["O", 0.1874, 0.0533, 0.7449], ["O", 0.0349, 0.1334, 0.7045], ["O", 0.4301, 0.8806, 0.5924], ["O", 0.4728, 0.4316, 0.4121], ["O", 0.122, 0.5806, 0.7713], ["O", 0.4351, 0.1544, 0.2291], ["Hf", 0.0829, 0.3214, 0.4251], ["O", 0.6498, 0.9321, 0.6748], ["O", 0.7166, 0.6141, 0.4151], ["O", 0.5352, 0.6863, 0.4032], ["Ti", 0.302, 0.5921, 0.4995], ["O", 0.7048, 0.2903, 0.7931], ["Hf", 0.0003, 0.257, 0.6578], ["O", 0.0443, 0.1988, 0.3569], ["Ti", 0.1226, 0.4146, 0.7973], ["O", 0.4331, 0.436, 0.609], ["Ti", 0.796, 0.2111, 0.819], ["O", 0.6163, 0.7212, 0.8049], ["O", 0.9911, 0.5875, 0.4607], ["Hf", 0.3908, 0.5852, 0.6616], ["O", 0.16, 0.4112, 0.504], ["O", 0.8052, 0.3505, 0.2814], ["O", 0.44, 0.7098, 0.7318], ["O", 0.4822, 0.8663, 0.3587], ["O", 0.2124, 0.3775, 0.6545], ["O", 0.2637, 0.8767, 0.7493], ["Hf", 0.3686, 0.6681, 0.3552], ["Ti", 0.8117, 0.3581, 0.5952], ["O", 0.6521, 0.0221, 0.5487], ["Hf", 0.1473, 0.0404, 0.5682], ["O", 0.4265, 0.4752, 0.7166], ["O", 0.0572, 0.2051, 0.5834], ["O", 0.2142, 0.2377, 0.4294], ["Ti", 0.0618, 0.5827, 0.3899], ["O", 0.097, 0.8145, 0.2444], ["O", 0.8034, 0.3227, 0.5224], ["O", 0.2973, 0.568, 0.8273], ["O", 0.547, 0.3784, 0.3045], ["Hf", 0.9607, 0.7093, 0.6222], ["O", 0.9737, 0.6633, 0.3574], ["Hf", 0.7804, 0.4608, 0.4813], ["O", 0.1118, 0.0221, 0.8719], ["O", 0.6523, 0.2493, 0.6239], ["Hf", 0.2036, 0.9602, 0.8216], ["Hf", 0.6317, 0.8731, 0.7603], ["O", 0.2878, 0.7516, 0.51], ["O", 0.7004, 0.6816, 0.5199], ["O", 0.5545, 0.1596, 0.3473], ["O", 0.2392, 0.9662, 0.5258], ["O", 0.5297, 0.9696, 0.4529], ["O", 0.5669, 0.6895, 0.6215], ["O", 0.7856, 0.8573, 0.3667], ["Ti", 0.2486, 0.7388, 0.5989], ["Ti", 0.8699, 0.7649, 0.3763], ["O", 0.6912, 0.1233, 0.8789], ["O", 0.2305, 0.6418, 0.6653], ["O", 0.9788, 0.8891, 0.6567], ["O", 0.7558, 0.0983, 0.3699], ["O", 0.7348, 0.3683, 0.4135], ["O", 0.2431, 0.1191, 0.642], ["O", 0.4298, 0.2395, 0.7265], ["Ti", 0.3873, 0.2881, 0.4637], ["O", 0.9801, 0.4232, 0.6329], ["O", 0.2169, 0.3311, 0.7776], ["O", 0.9616, 0.6151, 0.6909], ["O", 0.7636, 0.656, 0.3082], ["O", 0.8258, 0.9288, 0.5776], ["Hf", 0.7523, 0.8334, 0.6461], ["Hf", 0.6216, 0.5423, 0.5819], ["O", 0.3905, 0.1087, 0.8331], ["Ti", 0.4964, 0.8806, 0.5184], ["Hf", 0.2959, 0.7475, 0.7975], ["O", 0.4964, 0.7283, 0.5], ["O", 0.8053, 0.5195, 0.5761], ["O", 0.1907, 0.8518, 0.6376], ["Hf", 0.2704, 0.2582, 0.7093], ["O", 0.3211, 0.9931, 0.3241], ["O", 0.7633, 0.0698, 0.7776], ["O", 0.2185, 0.8403, 0.4159], ["Hf", 0.6679, 0.9207, 0.401], ["Hf", 0.7607, 0.267, 0.3535], ["O", 0.0819, 0.6697, 0.5669], ["O", 0.3985, 0.1512, 0.4365], ["O", 0.9892, 0.8271, 0.5523], ["Hf", 0.8655, 0.1045, 0.5357], ["Ti", 0.5658, 0.5964, 0.4624], ["O", 0.764, 0.9343, 0.474], ["Hf", 0.5212, 0.2718, 0.7971], ["Hf", 0.1443, 0.827, 0.3204], ["Hf", 0.2523, 0.3656, 0.5679], ["O", 0.01, 0.0379, 0.5084], ["Ti", 0.0599, 0.5379, 0.699], ["Hf", 0.4515, 0.5484, 0.7943], ["O", 0.8057, 0.8743, 0.7286], ["O", 0.2991, 0.5805, 0.5788], ["O", 0.9515, 0.8065, 0.4503], ["Hf", 0.6039, 0.0498, 0.6285], ["Ti", 0.4371, 0.1965, 0.3008], ["O", 0.2863, 0.2243, 0.5327], ["O", 0.5051, 0.4229, 0.8249], ["O", 0.199, 0.6756, 0.3316], ["O", 0.2788, 0.198, 0.3183], ["H", 0.0498, 0.813, 0.2116], ["H", 0.3667, 0.0658, 0.2168], ["H", 0.7977, 0.6014, 0.2922], ["H", 0.8288, 0.3417, 0.2443], ["H", 0.1396, 0.1055, 0.8908], ["H", 0.5292, 0.9684, 0.8391], ["H", 0.9147, 0.7805, 0.8006], ["H", 0.7161, 0.0722, 0.9032]]}, "definitions": "The barrier for holes is the channel's valence edge less the insulator's, and that for electrons is the insulator's conduction edge less the channel's. By our own rule, the glass's valence edge passes over one filled level for every 20 anions, which in oxides usually puts it 0.2 to 0.7 eV under the highest, and with nitrogen can put it further. Its conduction edge passes over up to as many empty levels that are spread over fewer than ten atoms.", "run_times": ["r²SCAN and HSE06 on the channel in our DFT code, 2 runs (3 to 12 atoms): 10 to 58 s each on 16 vCPUs (AMD EPYC).", "melt, quench and vibrations of the glass with PET-MAD, 6 runs (105 atoms): 1,919 to 3,175 s each on 4 vCPUs (AMD EPYC).", "r²SCAN relaxation of the glass in our DFT code, 6 runs (105 atoms): 136 to 359 s each on 16 vCPUs (AMD EPYC).", "levels of the glass in our DFT code, once with HSE06 and twice with dielectric-dependent PBE0, 6 runs (105 atoms): 445 to 846 s each on 16 vCPUs (AMD EPYC, Intel Xeon).", "melt and quench of the film with PET-MAD, 16 runs (132 atoms): 1,866 to 3,560 s each on 4 vCPUs (AMD EPYC).", "relaxation of the sheet on the film with PET-MAD and D3, 16 runs (168 atoms): 516 to 724 s each on 4 vCPUs (AMD EPYC).", "r²SCAN+rVV10 relaxation of the stack in our DFT code, 16 runs (168 atoms): 108 to 250 s each on 16 vCPUs (AMD EPYC, Intel Xeon)."]}